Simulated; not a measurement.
{"film": "amorphous In–Ga–Zn oxide (In:Ga:Zn = 1:1:4)", "defect": "one added H", "series": "Added H atoms in amorphous In–Ga–Zn oxide (In:Ga:Zn = 1:1:4), from site to site", "method": "Plane-wave PAW DFT in our DFT code, at the one k-point (¼, ¼, ¼) and at the film's own fixed lattice. r²SCAN found the structures, with the middle of a smooth cutoff at 330 eV in the searches and then at 540 eV. HSE06, DD-PBE0 and HISS are single points at those structures, at 510 eV. DD-PBE0 has 1/ε∞ = 0.272 of exact exchange, by the film's calculated ε∞, and HISS is a double range-separated hybrid. An even number of electrons was relaxed without spin, and then tested for a lower magnetic state in r²SCAN, but in the hybrids only at saddles with a narrow gap. \"HSE06, relaxed\" is no single point, but has each structure converged again in HSE06. At each charge DFT relaxed starting structures about the site, and for a full shell that stayed there a learned potential proposed more. The lowest form at the site was taken, which needn't be the lowest in the cell. Where hops were searched, it then settled, step by step, into any lower minimum that it reaches with its electrons kept, either over less than 0.2 eV or, if that minimum is no hop away, by a way no higher than its lowest hop. Values are for the settled form unless they say otherwise. H was searched throughout one sphere, of radius 3.5 Å about an O, so its forms lie at different places. At +1 it's a hydroxyl. At −1 it was searched as H⁻ on metal, and separately as a hydroxyl beside two electrons that metals trap within 4.2 Å of the H, and a level takes the lower of those in each method unless it says otherwise. That second search mostly began by drawing two metals together as the O between them made way. It had no learned potential, hops or settling, so how fast its form arises is unknown, and charge 0 wasn't started from it. A formation energy has the Fermi level at the conduction edge, counts O from ½O₂ and H from ½H₂ at rest, and has Kumagai and Oba's correction for a charge's images. A level (q/q′) is the Fermi level at which those charges tie. Levels are counted from the same method's conduction edge in the perfect cell, with its atoms at rest, so a negative one is in the gap and a positive one in the band. That edge is at Γ, from a 2×2×2 mesh. Electrons that spread over more than a quarter of the atoms are the band's, and give no value. Atoms' shares and charges, lengths and harmonic wavenumbers are r²SCAN's. A free energy adds the ideal gas and three modes for each atom that comes or goes, and no other change in the film's vibrations or edges. To see whether the glass itself had relaxed, each full shell's form was undone, with any missing O put back in the best of up to 25 holes. A form one hop away wasn't, and may include such a gain. It's the end of one of the lowest few hops, and others may end lower. In, Ga and Zn count as bonded to O within 2.65, 2.35 and 2.5 Å, and to H within 2.45, 2.2 and 2.25. A bond to O is broken or made if it passes that by 0.15 Å on both sides. Coordinates are in Å from the O, the vacant site, the H or the middle of two H.", "film's_making": "The film is modelled by 6 cubic, periodic and stoichiometric cells of 156 atoms, with no surface and no hydrogen of their own. A learned potential cooled each from a melt, at 10 K/ps from 1,900 to 700 K, at no pressure. 2 more of this film's cells were dropped for beginning to crystallise. r²SCAN relaxed the cells to zero pressure, though a cube keeps a shear stress of about 1 GPa, and aged them: it put a vacancy (neutral, and +2) or a proton at each O, or a hydride beside each metal atom, relaxed, undid that and relaxed again, and kept any form that was over 0.04 eV lower with no O–O or metal–metal bond. A wider search can still find lower ones. A sputtered or ALD film isn't made so, and its structure may differ.", "known_errors": "At 34 sites r²SCAN's search was repeated with twice the effort and another seed. Of their 60 forms, 49 kept their energy within 0.05 eV. Seven came out lower, by up to 0.4 eV (about 30% of r²SCAN's gap), and four higher, by up to 0.75. Forms in five compositions were relaxed again in cells eight times as large, in r²SCAN at the lower cutoff and with no new search. Some bare vacancies then gave their electrons to the band, and fell by 0.4 to 1.5 eV (30% of r²SCAN's gap or more), so the small cell can hold forms that a film wouldn't. They were all three neutral ones whose filled level lay within 0.3 eV of the conduction edge, three of 13 from there to 0.7, and seven of nine at +1 within 0.6, but none of 13 deeper forms. With electrons kept at the defect, 39 levels moved by 0.05 eV (root mean square; 4% of that gap), and 81 formation energies by 0.06, but 20 others, in which more than five atoms move over 0.5 Å, by 0.18 (15%). At the same structures, 16 r²SCAN levels differed in VASP by 0.04 eV, and 40 formation energies by 0.07 (root mean squares; 3 and 5% of the gap). From each method's conduction edge, 29 levels lay on average 0.57 eV higher in r²SCAN than in the RPA with G₀W₀'s edge, and 0.40 higher in HSE06 (19 and 14% of G₀W₀'s gap). DD-PBE0's and HISS's differed from the RPA's by 2 and 5% of it (root mean squares), though their gaps are 17% wider. Those tests were made before the hydroxyl was searched at −1. With about twice the starts its energy stayed within 0.05 eV at 17 of 24 sites, fell at six, by up to 0.3 eV (about 25% of r²SCAN's gap), and rose at one, by 0.4. A site then also starts from the whole cell's other minima, which lowered about one in eight, by a median of 0.3 eV and up to 1.2. Others may be missed by as much. In cells eight times as large, 20 forms with two electrons trapped beside one H were relaxed again too. Five of the nine whose filled level lay over r²SCAN's conduction edge or within 0.3 eV of it gave them to the band, but none of 11 deeper ones. With their electrons kept, their levels moved by 0.05 eV (root mean square; 3% of r²SCAN's gap). With the hydroxyl, 13 r²SCAN levels differed in VASP by 0.02 eV (2% of the gap), and 11 lay on average 0.57 eV over the RPA's, HSE06's 0.36 over, DD-PBE0's 0.04 under and HISS's 0.06 over (19, 12, 1 and 2% of G₀W₀'s gap). The correction for images puts its whole charge at the H, which by a model of two point charges lowers its level by about 0.02 eV.", "lab_check": "We found no measured thermodynamic level or formation energy of this defect in an amorphous film, so those and their trends with composition are unchecked. r²SCAN and HSE06 make H a shallow donor in crystalline ZnO, In₂O₃ and β-Ga₂O₃, as H or muonium is observed to be, while DD-PBE0 and HISS put its (+1/−1) level 0.3 eV under β-Ga₂O₃'s conduction edge. In dense amorphous InGaZnO₄ each method makes the lowest H⁺ stabler than the lowest H⁻ up to the conduction edge, in all eight cells, and in HSE06 no neutral atom was stable at any of 58 sites, as measured carriers and muons imply. A hydroxyl beside two trapped electrons, which was searched after that check, is stabler than the cell's lowest H⁺ at the edge in one of them in DD-PBE0 and HISS, and in none in r²SCAN or HSE06. With no bar set, H⁻'s filled level there (at the 50 or so sites where it stood out from the valence band) was on average 27% shallower in HSE06 than a measured state that grows with H but may be OH's, and 3 to 6% deeper in HISS and DD-PBE0. Five of hydrogen's harmonic wavenumbers in crystalline ZnO and In₂O₃ were 5.3% from measured ones in r²SCAN (root mean square, with the stretches' anharmonicity taken out), which just misses our bar of 5%. HSE06's gap of amorphous InGaZnO₄ is 21% under measured ones, and DD-PBE0's and HISS's are 8 to 9% over.", "cell": {"atoms": "In12 Ga12 Zn48 O84", "side_Å": 12.49, "film's_density_g/cm³": 5.7}, "site": "cell 1, site 103, an O that was chosen at random, apart from its cell's others", "cell's_gap_eV": {"r²SCAN": 1.2, "HSE06": 2.38, "DD-PBE0": 3.29, "HISS": 3.28, "HSE06, relaxed": 2.43}, "calculated_static_permittivity_in_the_correction": 12.2, "charges": [{"charge": "+1", "starting_structures": "54, of which 12 went to another place or bonding", "hydrogen_is": "a hydroxyl", "hydrogen": [{"nearest_O_Å": 1.011, "next_O_Å": 1.57, "between_those_O_Å": 2.56, "nearest_O's_metals": "Zn at 2.01 Å (4 O), Zn at 2.12 Å (4 O), In at 2.14 Å (5 O)", "Bader_charge_e": 0.61}], "from_the_chosen_site_Å": 3.19, "film's_change": {"furthest_move": "O by 1.23 Å", "move_over_0.5_Å": "3 O and 2 Zn", "bonds_broken": "1 In–O and 4 Zn–O", "bonds_made": "3 Zn–O"}, "atoms_within_3.5_Å_xyz": "H 0.00 0.00 0.00; O -0.79 -0.55 -0.31; O 1.19 0.62 0.82; Zn 2.19 0.20 -0.82; Zn 0.27 -0.03 2.38; Zn -0.38 -2.34 0.53; In -2.35 0.79 0.24; Zn -0.70 -0.79 -2.42; O 0.99 0.24 -2.47; O -1.60 0.79 2.26; Ga 1.70 2.46 1.02; O -0.43 -1.95 2.46; O -1.73 2.75 -0.33; O 2.19 2.33 -0.85; O 1.23 -3.20 -0.08; O -2.37 0.09 -2.52", "H's_wavenumbers_cm⁻¹": [2799, 1238, 1085], "formation_energy_eV": {"r²SCAN": -0.7, "HSE06": -0.56, "DD-PBE0": -0.19, "HISS": -0.24, "HSE06, relaxed": -0.54}, "of_which_the_images'_correction_in_r²SCAN_eV": 0.14, "to_add_for_a_free_energy_eV": {"for its H, against 0.05 bar of H₂": {"100 °C": 0.44}}}, {"charge": "0", "searched_without": "any start from the hydroxyl beside trapped electrons, which with one electron may be a form too, and the lowest", "starting_structures": "2, of which 2 gave electrons to the conduction band", "no_form": "r²SCAN found none here, and the hybrids weren't tried."}, {"charge": "−1", "searched_as": "H⁻ on metal", "starting_structures": "45, of which 9 went to another place or bonding and 8 gave electrons to the conduction band", "hydrogen_is": "H on metal", "hydrogen": [{"nearest_O_Å": 2.344, "its_metals": "Zn at 1.67 Å (3 O), Zn at 1.75 Å (3 O), Zn at 2.17 Å (4 O)", "Bader_charge_e": -0.43}], "from_the_chosen_site_Å": 1.31, "film's_change": {"furthest_move": "O by 1.16 Å", "move_over_0.5_Å": "1 O", "bonds_broken": "2 Zn–O", "bonds_made": "1 In–O"}, "atoms_within_3.5_Å_xyz": "H 0.00 0.00 0.00; Zn -0.89 -0.46 -1.33; Zn -0.37 1.67 0.38; Zn 1.19 -0.07 1.81; O -1.53 -0.46 1.71; O 0.65 -1.43 -2.14; O 1.09 2.34 -0.70; Zn 2.23 -0.63 -1.35; O 2.78 0.18 0.43; O -1.23 1.25 -2.24; O 0.61 1.88 2.06; Zn -1.23 -2.32 1.19; O 0.87 -2.10 1.85; Zn -2.97 0.73 1.14; Zn 0.78 1.86 -2.58; O -2.21 2.45 0.35; O -2.38 -1.66 -1.69", "H's_wavenumbers_cm⁻¹": [1392, 1028, 725], "highest_filled_Kohn–Sham_level_with_over_8%_on_H,_where_near_or_over_the_valence_edge_eV": {"r²SCAN": -0.9, "HSE06": -1.89, "DD-PBE0": -2.77, "HISS": -2.68, "HSE06, relaxed": -1.92}, "formation_energy_eV": {"r²SCAN": 1.52, "HSE06": 1.43, "DD-PBE0": 1.06, "HISS": 1.18, "HSE06, relaxed": 1.41}, "of_which_the_images'_correction_in_r²SCAN_eV": 0.11, "a_lower_form_one_hop_away": {"hop": "H moves among the metals", "barrier_in_r²SCAN_eV": 0.55, "formation_energy_eV": {"r²SCAN": 1.46, "HSE06": 1.32, "DD-PBE0": 0.93, "HISS": 1.01, "HSE06, relaxed": 1.29}}, "to_add_for_a_free_energy_eV": {"for its H, against 0.05 bar of H₂": {"100 °C": 0.31, "250 °C": 0.43}}}, {"charge": "−1", "searched_as": "a hydroxyl beside two trapped electrons", "starting_structures": "90, of which 12 went to another place or bonding, 45 gave electrons to the conduction band and 2 trapped their charge elsewhere in the film", "hydrogen_is": "a hydroxyl", "hydrogen": [{"nearest_O_Å": 0.979, "next_O_Å": 2.3, "between_those_O_Å": 3.27, "nearest_O's_metals": "Zn at 2.00 Å (4 O), In at 2.28 Å (5 O), In at 2.42 Å (3 O)", "Bader_charge_e": 0.59}], "trapped_electrons": {"of_the_highest_filled_level": "In with 3 O has 26% (and gains 0.85 e), Zn with 4 O has 7% (and gains 0.09 e), Zn with 4 O has 7% (and gains 0.14 e)", "closest_of_those_metals": "In–Zn at 2.80 Å, against 4.06 in the perfect film"}, "from_the_chosen_site_Å": 3.11, "film's_change": {"furthest_move": "In by 2.07 Å", "move_over_0.5_Å": "1 In and 1 O", "bonds_broken": "1 In–O and 1 Zn–O", "bonds_made": "1 Zn–O"}, "atoms_within_3.5_Å_xyz": "H 0.00 0.00 0.00; O -0.35 0.91 -0.11; O 1.19 -1.97 -0.03; Zn 0.30 1.65 -1.85; Zn -1.04 -2.30 -0.79; In 0.25 1.72 2.08; O -2.49 -1.21 0.15; O 0.20 -0.23 2.77; In -2.62 0.94 -0.31; Zn 1.92 -1.22 -1.73; O -0.16 -1.65 -2.38; O 2.08 0.76 -2.22; O 2.39 1.62 1.89", "H's_wavenumbers_cm⁻¹": [3517, 888, 845], "trapped_electrons'_Kohn–Sham_level_eV": {"r²SCAN": -0.24, "HSE06": -0.85, "DD-PBE0": -1.65, "HISS": -1.29, "HSE06, relaxed": -0.92}, "formation_energy_eV": {"r²SCAN": 0.8, "HSE06": 0.62, "DD-PBE0": 0.27, "HISS": 0.54, "HSE06, relaxed": 0.59}, "of_which_the_images'_correction_in_r²SCAN_eV": 0.09, "to_add_for_a_free_energy_eV": {"for its H, against 0.05 bar of H₂": {"100 °C": 0.44}}, "relaxed_at_+1,_in_r²SCAN_at_the_lower_cutoff": {"over_the_form_given_at_+1_eV": 1.07, "film's_furthest_atom_from_its_first_place_Å": 1.99}}], "level_(+1/−1)_from_the_conduction_edge_eV": {"r²SCAN": 0.75, "HSE06": 0.59, "DD-PBE0": 0.23, "HISS": 0.39, "HSE06, relaxed": 0.57}, "that_level_with_each_form_at_−1_eV": {"searched as H⁻ on metal": {"r²SCAN": 1.11, "HSE06": 1.0, "DD-PBE0": 0.62, "HISS": 0.71, "HSE06, relaxed": 0.97}, "searched as a hydroxyl beside two trapped electrons": {"r²SCAN": 0.75, "HSE06": 0.59, "DD-PBE0": 0.23, "HISS": 0.39, "HSE06, relaxed": 0.57}}, "that_level_with_the_lower_forms_one_hop_away_eV": {"r²SCAN": 0.75, "HSE06": 0.59, "DD-PBE0": 0.23, "HISS": 0.39, "HSE06, relaxed": 0.57}, "stable_charge_at_the_conduction_edge,_before_any_hop": {"r²SCAN": "+1", "HSE06": "+1", "DD-PBE0": "+1", "HISS": "+1", "HSE06, relaxed": "+1"}, "those_methods_agree_on_it": true, "notes": ["At charge +1, the film doesn't go back once the defect is undone, but in r²SCAN stays 0.08 eV over where it began.", "In the second form at −1, in r²SCAN, the highest filled level lies over the conduction edge or within 0.3 eV of it, so in a larger cell the band may take its electrons."], "note_on_the_runs": "A run of rough relaxations has up to four, with the time of all and the steps of the longest.", "run_times": ["rough r²SCAN relaxations of a search, in our DFT code, 31 runs (156 to 157 atoms): 59 to 403 s each on 8 vCPUs (AMD EPYC, Intel Xeon).", "relaxations with a learned potential, and not DFT, 2 runs (157 atoms): 5 to 6 s each on one shared H100.", "r²SCAN relaxation and single point, in our DFT code, 4 runs (156 to 157 atoms): 193 to 383 s each on 8 vCPUs (AMD EPYC, Intel Xeon).", "single points in HSE06, DD-PBE0, HISS, with the search for lower states, in our DFT code, 3 runs (156 to 157 atoms): 35 s each on one H200.", "HSE06 relaxation and single point, in our DFT code, 3 runs (156 to 157 atoms): 19 to 31 s each on one H200.", "r²SCAN force constants by finite differences, in our DFT code, 3 runs (157 atoms): 253 to 334 s each on 8 vCPUs (AMD EPYC).", "the molecule H₂ in each method, in our DFT code (2 atoms): 51 s on one H200.", "rough r²SCAN relaxations of a search, in our DFT code, 26 runs (156 to 157 atoms): 181 to 2,013 s each on 4 vCPUs (AMD EPYC, Intel Xeon).", "single points in HSE06, DD-PBE0, HISS, with the search for lower states, in our DFT code (157 atoms): 41 s on one H100.", "HSE06 relaxation and single point, in our DFT code (157 atoms): 23 s on one H100.", "rough r²SCAN relaxations of a search, in our DFT code (156 atoms): 11 s on one H200.", "r²SCAN relaxation and single point, in our DFT code (156 atoms): 15 s on one H200.", "single points in r²SCAN, HSE06, DD-PBE0, HISS, with the search for lower states, in our DFT code (156 atoms): 98 s on one H200.", "single points in HSE06, with the search for lower states, in our DFT code (156 atoms): 32 s on one H200."]}